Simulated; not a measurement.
{"formula": "ZnGa3ON3", "space_group": "P1", "property": "point defect", "of": {"defect": "N on O's site", "site": ["O", "1a", 0.1554, 0.8286, 0.4501]}, "method": {"name": "HSE06 supercell at one k-point, with the atoms held where r²SCAN left them after a search in PBEsol, and corrected for its size", "program": "VASP 6.6.1, with our DFT code for the band gap and the permittivities, and pydefect 0.10.1 for the correction", "known_error": "This sort of defect wasn't checked systematically, but donors' levels deeper than 0.1 eV were 0.3 eV from measured ones on average, and anion vacancies' 0.5 eV; it binds localised holes less deeply than our study in r²SCAN, by up to 2 eV in the widest gaps."}, "notes": ["Only the nearest neighbours are listed, so longer bonds may be left out.", "The remaining notes are on the crystal's structure and ground state.", "The gap of an oxide of Zn, Cd, In or tetravalent Sn in r²SCAN is often half the real one."], "caution": "Some of these results are doubtful; see the notes after them.", "structure": {"cell": {"a": 6.395, "b": 6.395, "c": 10.393, "alpha": 90.03, "beta": 90.05, "gamma": 119.99}, "sites": [["Zn", "1a", 0, 0, 0], ["Zn", "1a", 0.1609, 0.8238, 0.2469], ["Zn", "1a", 0.4902, 0.496, 0.4992], ["Zn", "1a", 0.6615, 0.8387, 0.7503], ["Ga", "1a", 0.1494, 0.3239, 0.7559], ["Ga", "1a", 0.1569, 0.3376, 0.2557], ["Ga", "1a", 0.1579, 0.8303, 0.7543], ["Ga", "1a", 0.4832, 0.9973, 0.0055], ["Ga", "1a", 0.4829, 0.487, 0.0044], ["Ga", "1a", 0.5011, 0.0031, 0.5057], ["Ga", "1a", 0.6481, 0.828, 0.2561], ["Ga", "1a", 0.6577, 0.3231, 0.7541], ["Ga", "1a", 0.6584, 0.3285, 0.2543], ["Ga", "1a", 0.983, 0.4841, 0.5039], ["Ga", "1a", 0.985, 0.0023, 0.5061], ["Ga", "1a", 0.9913, 0.4963, 0.0042], ["O", "1a", 0.1554, 0.8286, 0.4501], ["O", "1a", 0.4846, 0.4846, 0.7016], ["O", "1a", 0.6442, 0.8216, 0.9498], ["O", "1a", 0.9831, 1.0011, 0.1995], ["N", "1a", 0.1498, 0.326, 0.4403], ["N", "1a", 0.1599, 0.338, 0.9402], ["N", "1a", 0.16, 0.8228, 0.9407], ["N", "1a", 0.4841, 0.9993, 0.69], ["N", "1a", 0.4898, 0.4957, 0.1915], ["N", "1a", 0.4992, 0.0016, 0.1899], ["N", "1a", 0.6564, 0.3294, 0.9406], ["N", "1a", 0.6594, 0.3262, 0.4404], ["N", "1a", 0.6602, 0.8367, 0.441], ["N", "1a", 0.9837, 0.4865, 0.19], ["N", "1a", 0.9896, 0.4962, 0.6905], ["N", "1a", 0.9998, 0.9996, 0.6908]], "relaxed_in": "r²SCAN", "starting_structure": "a calculated one from the Open Quantum Materials Database"}, "values": {"host_band_gap_eV": 2.61, "stable_charges": [0, -1], "further_charges_may_be_stable": true, "transition_levels": [{"charges": "0/-1", "above_valence_band_eV": null, "below_conduction_band_eV": null}]}, "ground_state": {"method": "r²SCAN", "program": "our DFT code", "energy_above_hull_meV_per_atom": 32, "magnetic_order": "none"}, "notes_on_the_results": {"notes": ["Charges from +1 to −1 were calculated, in a supercell of 96 atoms whose images lie 11.1 Å apart. There, at one mean-value k-point, away from Γ, VASP relaxed eleven defect structures with PBEsol, and then, with r²SCAN, the best at each charge that the defect held. A relaxation stops, often at its first step in the second functional, once it is predicted to gain under 4 meV more in the first or 8 meV in the second, and that gain is counted. One that runs out of steps may have up to 50 meV left. The size correction (after Kumagai and Oba) uses a static permittivity of 9.6 to 10.9 by axis. Of three sites it is on the one that is lowest at a charge of −1, by 0.32 and 0.40 eV in PBEsol. Its other charges were started only there, and on another site its levels may differ. Of the four sites that O has, only three were calculated.", "VASP then ran HSE06 on four of the defect's structures and on the perfect cell, with the atoms held. Those are the states that were stable in r²SCAN or might become so, and the hybrid hasn't tested any other charge. The valence-band top is the perfect cell's highest level, moved by r²SCAN's step from its k-point to the true top, and the gap of 2.6 eV is HSE06's by our DFT code.", "As the Fermi level rises through the gap, the defect's charge goes from 0 to −1. (0/−1) isn't settled: at a charge of 0, the study in r²SCAN, with self-interaction taken out, traps its hole, and the hybrid binds it less than that study does, and by under 0.6 eV if at all, on a structure from that study. It isn't known whether the defect can turn positive.", "Counting from the valence-band top, the study from r²SCAN's energies, in the same gap, has (0/−1) at 0.33 eV. That study's energy at a charge of 0 isn't plain r²SCAN's, whose self-interaction tends to spread a carrier. The trapped hole's energy is taken from its orbital, as calculated in the same structure without that carrier.", "At a charge of −1, it has 3 Ga at 1.94 Å and 1 Zn at 1.98 Å, where O had 3 Ga at 1.99 Å and 1 Zn at 2.11 Å.", "With self-interaction taken out, the study in r²SCAN traps a hole 0.33 eV from the valence-band top, at a charge of 0. Methods can differ by half an eV or more on such a carrier, even on one structure.", "These further numbers aren't settled. A state at a charge of 0 isn't counted, since a carrier is bound less than in r²SCAN with its self-interaction taken out. If it is counted, then by HSE06's own states, at +1, 0 and −1, (0/−1) lies 0.23 eV above the valence-band top. At a charge of 0 another structure lies 0.18 eV lower, but there a carrier has a wide orbital, which in so small a cell gains too much by exchange with itself.", "No starting structure put a second hole into the first one's distortion, so a state with two may lie lower than any here, which would deepen its level or add one.", "HSE06 often makes so wide a gap too narrow, by a few tenths of an eV or, in the widest, by over 2 eV, so levels may lie further from one edge or both than is given, and one just inside the true gap may be missed."]}, "run_times": {"this_property": ["Our DFT code, r²SCAN single point (32 atoms, 32 k-points): 27 s on 4 vCPUs (Intel Xeon 6975P-C).", "Our DFT code, HSE06 single point (32 atoms, 32 k-points): 8.1 min on 16 vCPUs (AMD EPYC).", "Our DFT code, r²SCAN single point with band energies (32 atoms, 60 k-points, bands at 4 k-points): 56 s on 16 vCPUs (Intel Xeon).", "Our DFT code, r²SCAN DFPT Γ-point phonons, permittivity and Born charges with their ground state (32 atoms, 60 k-points, 120-point k-mesh for the density and further k-points of its own for the field's response): 13 min on 16 vCPUs (AMD EPYC).", "pydefect, finite-size charge corrections, 19 runs: 2 to 3 s each on 4 vCPUs, summing to 46 s.", "Its runs, timed or not, include those on the perfect crystal, and the semilocal search for the defect's structures."]}}